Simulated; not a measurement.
{"formula": "Mn2TiO6", "space_group": "C2/m", "property": "refractive index and optical absorption", "method": {"name": "r²SCAN+U+rVV10 by independent particles, moved to HSE06's gap, without excitons, local fields, phonons or spin–orbit coupling", "program": "dft", "known_error": "We have no test on magnets, and in our tests on 54 other crystals with direct gaps over 1.2 eV, it missed the refractive index measured below the gap by 3% on average."}, "notes": ["In a magnet one shift for all transitions is crude, and those within an ion's own shell, which colour many such crystals, are missing. Local fields would lower the index and the absorption most for light polarised perpendicular to its layers. In our tests on four layered semiconductors, that index less the one within the layers was 0.2 to 0.6 too high, so a large birefringence may be half the real one, and a small one many times too small or of the wrong sign.", "The onsets share the error of HSE06's gap. In our tests on 44 magnetic insulators of 3d metals, HSE06 missed the measured gap, mostly an edge of absorption, by 0.7 eV on average, and was usually too wide.", "The remaining notes are on the crystal's structure and ground state.", "In our tests on oxides, the gap in r²SCAN with a U missed measured ones by 0.5 eV on average, and was about as often too wide as too narrow.", "r²SCAN+U+rVV10 can choose the wrong magnetic order, or give one to a crystal that really has none."], "caution": "The crystal's structure or ground state is in some doubt; see the notes after the results.", "structure": {"cell": {"a": 12.146, "b": 2.91, "c": 5.54, "beta": 99.06}, "sites": [["Mn", "4i", 0.3321, 0, 0.6638], ["Ti", "2a", 0, 0, 0], ["O", "4i", 0.1629, 0, 0.1111], ["O", "4i", 0.1751, 0, 0.5639], ["O", "4i", 0.4897, 0, 0.7636]], "relaxed_in": "r²SCAN+U+rVV10 (U = 1.7 eV on Mn and 1.4 eV on Ti)", "starting_structure": "a calculated one from the Alexandria database"}, "values": {"refractive_index_at_long_wavelengths": 2.4, "electronic_permittivity": 5.78, "refractive_index_at_589_nm": 2.53, "refractive_index_at_589_nm_by_polarisation": {"at 40° from c": 2.13, "at 49° from a": 2.7, "along b": 2.73}, "birefringence_at_long_wavelengths": 0.518, "birefringence_at_589_nm": 0.597, "abbe_number": 14, "onset_of_direct_absorption_at_1_per_μm_eV": 3.73, "onset_above_band_gap_eV": 0.35, "onset_of_direct_absorption_at_10_per_μm_eV": 3.74, "direct_absorption_at_589_nm_per_μm": 0, "efficiency_of_an_ideal_solar_cell_0.5_μm_thick_by_direct_absorption_percent": 0.4}, "ground_state": {"method": "r²SCAN+U+rVV10", "program": "dft", "energy_above_hull_meV_per_atom": 128, "magnetic_order": "antiferromagnetic"}, "notes_on_the_results": {"notes": ["Every transition is moved up by 1.10 eV, which makes the least direct gap 3.73 eV, as in HSE06. The band gap in HSE06 is 3.37 eV, and without phonons nothing is absorbed between the two.", "The transition across r²SCAN+U+rVV10's least direct gap is weak: its Kane energy 2|p|²/m is 0.18 eV, as a mean over polarisations. The first transition at that point whose mean Kane energy is 1 eV or more lies 1.71 eV higher. But absorption is strong just above that gap, so the transition across the least direct gap doesn't describe the edge.", "The polarisations' onsets lie close together: their spread, from where one reaches 1 per μm to where all do, is 0.02 eV.", "Up to 11 eV, the mean ε₂, smoothed by 0.1 eV, has peaks of 9.1 at 4.7 eV, 7.7 at 6.4 eV and 7.3 at 8.2 eV.", "The remaining notes are on the crystal's structure and ground state.", "Another structure of this formula, one from OQMD in space group P-31m, lies 103 meV per atom below the crystal."]}, "run_times": {"this_property": ["HSE06 single point with band energies (18 atoms, 40 k-points, bands at 9 k-points, spin-polarised): 40 s on 16 vCPUs (Intel Xeon).", "r²SCAN+U+rVV10 single point with independent-particle optics (18 atoms, 240 k-points, 155 bands, k·p interpolation between the k-points, spin-polarised): 70 s on 16 vCPUs (AMD EPYC).", "r²SCAN+U+rVV10 single point with independent-particle optics (18 atoms, 240 k-points, 1 k-point for the optics, 57 empty bands, spin-polarised): 38 s on 16 vCPUs (Intel Xeon).", "Together these used 39 vCPU-minutes."]}}